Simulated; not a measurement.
{"formula": "La3Ni", "space_group": "Cmcm", "property": "relaxed structure and formation energy", "method": {"name": "r²SCAN", "program": "dft", "known_error": "On alloys and other crystals with few anions or none in our tests, it missed measured formation enthalpies by 0.05 eV per atom and volumes by 1.5% on average. Its competing phases and elements may have used any of our builds. Put on one zero, their energies agreed within 0.13 meV per atom in nine of ten, but about one magnetic run in fifty ended in another state."}, "notes": ["A learned potential took the relaxation's first steps, and DFT finished it. No distortion of lower symmetry was looked for, except any that an order of spins or orbitals brings, so the crystal may be unstable against one.", "The hull is built from a list of measured and predicted phases of these elements, in the same method. Most of those were relaxed by a learned potential and then loosely by DFT, which in a few left the potential's cell as it was.", "In our tests the cohesive energies of 22 transition metals missed by 0.4 eV per atom on average, and a compound carries its elements' errors in proportion.", "The states at the Fermi level are averaged over about 0.1 eV.", "A label such as La1 counts that element's sites, in the structure's order.", "The formation energy is relative to double hcp La and ferromagnetic fcc Ni."], "caution": "Some of these results are doubtful; see the notes after them.", "structure": {"cell": {"a": 3.837, "b": 12.51, "c": 10.298}, "sites": [["La", "4c", 0, 0.0945, 0.25], ["La", "8f", 0, 0.3579, 0.072], ["Ni", "4c", 0, 0.7681, 0.25]], "relaxed_in": "r²SCAN", "before_relaxation": {"source": "a calculated one from the Alexandria database", "space_group": "Cmcm", "cell": {"a": 3.82, "b": 12.314, "c": 10.229}, "sites": [["La", "4c", 0, 0.0911, 0.25], ["La", "8f", 0, 0.3607, 0.0669], ["Ni", "4c", 0, 0.7723, 0.25]]}}, "values": {"formation_energy_eV_per_atom": -0.145, "energy_above_hull_meV_per_atom": 22, "cohesive_energy_eV_per_atom": 4.26, "band_gap_eV": 0.0, "states_at_fermi_level_per_eV_per_atom": 1.28, "unenhanced_sommerfeld_coefficient_mJ_per_K2_per_mol_of_atoms": 3.01, "density_g_per_cm3": 6.39, "volume_Å3_per_atom": 30.89, "magnetic_order": "ferrimagnetic", "kind_of_order_is_decided_in_this_method": false, "net_moment_μB_per_formula_unit": 0.07, "dimensions_of_bonding": 3, "is_polar": false, "nearest_neighbours_Å": {"La–Ni": 2.88}, "neighbours": {"La1": "2 Ni at 2.90 Å (83° apart) and 12 La at 3.77 to 3.98 Å", "La2": "3 Ni (2 at 2.88 and 1 at 3.67 Å, the nearest two 83° apart) and 11 La at 3.63 to 3.98 Å", "Ni": "8 La (4 at 2.88, 2 at 2.90 and 2 at 3.67 Å)"}, "shortest_distances_of_other_pairs_Å": {"Ni–Ni": 3.84}, "lowest_mixture_of_other_formulas": [{"formula": "La7Ni3", "space_group": "P6_3mc", "share_of_atoms": 0.833, "formation_energy_eV_per_atom": -0.2, "structure_is_from": "the Materials Project"}, {"formula": "La", "share_of_atoms": 0.167}], "energy_above_that_mixture_meV_per_atom": 22}, "measured": ["Measured on La3Ni (Pnma): formation enthalpy -52.1 kJ/mol.", "Measured on La3Ni (Pnma): formation enthalpy -0.135 eV/atom."], "notes_on_the_results": {"notes": ["Another structure of this formula, one from the Materials Project in space group Pnma, lies 22 meV per atom below the crystal. That structure has a formation energy of −0.167 eV per atom and 30.3 Å³ per atom, and is listed with 16 atoms in its primitive cell. On its own mesh of k-points, that structure's gap is zero in r²SCAN. The Materials Project or the COD lists a sample in that space group.", "The magnetic order is undecided, since a rougher run with opposed spins, which are slight within the atomic spheres, ended near or below parallel spins and wasn't followed up. DFT often gives a metal weak moments that the real one lacks, so this one's may not be real."]}, "run_times": {"relaxation_and_ground_state": ["The learned potential PET-OMat, first guess at the structure, which DFT may not use (8 atoms): 8 s on 4 vCPUs (AMD EPYC).", "r²SCAN single point, 10 runs (8 atoms): from 29 s (162 k-points, light settings) to 1.7 min (162 k-points, spin-polarised, light settings) on 4 vCPUs (Intel Xeon), summing to 13 min.", "r²SCAN single point, 2 runs (8 atoms, spin-polarised): 46 s (432 k-points) and 85 s (162 k-points, light settings) on 16 vCPUs (Intel Xeon).", "r²SCAN relaxation, 2 runs (8 atoms): 17 s (180 k-points, 5 steps) and 71 s (160 k-points, spin-polarised, 7 steps) on 16 vCPUs (Intel Xeon).", "r²SCAN single point with band energies (8 atoms, 432 k-points, bands at 168 k-points, spin-polarised): 59 s on 16 vCPUs (Intel Xeon).", "Together these used 2.1 vCPU-hours."]}}